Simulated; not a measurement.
{"formula": "Ti3CoIr2Ga2Al", "space_group": "Amm2", "property": "magnetic ground state among collinear orders", "method": {"name": "r²SCAN", "program": "dft", "known_error": "On metals of V to Ni other than oxides and halides in our tests, it told rightly whether a magnet has a net moment or is an antiferromagnet in 82 of 96, made strong magnets' net moments 14% too large on average, and gave moments to 13 of 22 that have no magnetic order. Its competing phases and elements may have used any of our builds. Put on one zero, their energies agreed within 0.13 meV per atom in nine of ten, but about one magnetic run in fifty ended in another state."}, "notes": ["The moments are spins alone, and a site's is that within a sphere whose radius is about 0.4 of its atom's shortest bond.", "A label such as Ti1 counts that element's sites, in the structure's order.", "The values with spin–orbit coupling rest on a further run, with no atom moved and the spins started along c. All the others leave it out.", "r²SCAN puts the magnetic metals Cr, Fe and Co too low in energy beside many of their compounds, so one that has been made can seem unstable, most of all where that element is among its competing phases.", "Plain r²SCAN's moments in the antiferromagnetic metals that we tested were about right where the measured ones are large, but 1 to 2 μB too high where those are about 2 μB or less. Plain r²SCAN also gives moments, small or large, to many metals that have no magnetic order."], "caution": "Some of these results are doubtful; see the notes after them.", "structure": {"cell": {"a": 2.981, "b": 12.354, "c": 7.097}, "sites": [["Ti", "2a", 0, 0, 0], ["Ti", "4d", 0, 0.1919, 0.4345], ["Co", "2a", 0, 0, 0.6242], ["Ir", "4e", 0.5, 0.1645, 0.127], ["Ga", "4e", 0.5, 0.1365, 0.7587], ["Al", "2b", 0.5, 0, 0.3538]], "relaxed_in": "r²SCAN", "starting_structure": "a calculated one from the Open Quantum Materials Database"}, "values": {"magnetic_order": "antiferromagnetic", "kind_of_order_is_decided_in_this_method": false, "net_moment_μB_per_formula_unit": 0.0, "site_moments_μB": {"Ti1": [0.07, -0.07], "Ti2": [0.06, -0.06, 0.04, -0.04], "Co": [0.75, -0.75]}, "with_spin_orbit": {"sizes_of_spin_moments_μB": {"Co": 0.75}}, "without_it_on_the_same_k_points": {"sizes_of_spin_moments_μB": {"Co": 0.75}}, "list_of_orders": [{"order": "the ground state's order (spins opposed in none of the Co–Co pairs at 2.98 Å, none at 7.10 Å and half at 7.12 Å)", "energy_meV_per_magnetic_atom": -2.3}, {"order": "spins opposed in none of the Co–Co pairs at 2.98 Å, half at 7.10 Å and 3/4 at 7.12 Å", "energy_meV_per_magnetic_atom": -1.6}, {"order": "spins opposed in none of the Co–Co pairs at 2.98 Å, half at 7.10 Å and 1/4 at 7.12 Å", "energy_meV_per_magnetic_atom": -1.2}, {"order": "spins opposed in none of the Co–Co pairs at 2.98 Å, none at 7.10 Å and all at 7.12 Å", "energy_meV_per_magnetic_atom": -0.9}, {"order": "parallel spins", "energy_meV_per_magnetic_atom": 0}, {"order": "spins opposed in all of the Co–Co pairs at 2.98 Å, all at 7.10 Å and half at 7.12 Å (0.6 μB on Co)", "energy_meV_per_magnetic_atom": 60}]}, "ground_state": {"method": "r²SCAN", "program": "dft", "energy_above_hull_meV_per_atom": 34}, "notes_on_the_results": {"notes": ["By their coarse meshes of k-points, the list's energies can be several meV off.", "The magnetic order is undecided, since the lowest states are too close to rank with confidence. One of them has a net moment of 0.4 μB per formula unit, and the values are for another. Spins are parallel out to 7.10 Å, and opposed in half of the Co–Co pairs at 7.12 Å and in none at 7.70 Å. The spins form (010) layers 6.2 Å apart, two up and two down.", "This is the lowest state found from 12 collinear starts. The list's distances and energies, per Co, are from rougher runs with fewer k-points, on the structure relaxed from parallel spins. With the full k-points, and relaxed only where that promised a gain, this state lies 2.0 meV per Co below parallel spins. Relaxing this order promised next to no gain, so its structure is the one to which the parallel start relaxed. The list leaves out further states, from −0.8 up."]}}